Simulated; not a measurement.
{"formula": "In2TeSe2", "space_group": "C2/m", "property": "refractive index and optical absorption", "method": {"name": "r²SCAN+rVV10 by independent particles, moved to HSE06's gap, without excitons, local fields, phonons or spin–orbit coupling", "program": "dft", "known_error": "In our tests on 54 crystals with direct gaps over 1.2 eV, it missed the refractive index measured below the gap by 3% on average, while Abbe numbers were about a quarter too high, and absorption near the edge was often only half the measured."}, "notes": ["Local fields would lower the index and the absorption most for light polarised perpendicular to its layers. In our tests on four layered semiconductors, that index less the one within the layers was 0.2 to 0.6 too high, so a large birefringence may be half the real one, and a small one many times too small or of the wrong sign. If p, d or f levels of Te form a band edge, spin–orbit coupling mixes them, which can brighten a weak or forbidden transition, though not one that parity forbids, and can shrink the spread between polarisations.", "The remaining notes are on the crystal's structure and ground state.", "Without spin–orbit coupling, a narrow gap in r²SCAN+rVV10 of a compound of Sb, Te, Hg or Tl can be too wide as well as too narrow."], "caution": "The crystal's structure or ground state is in some doubt; see the notes after the results.", "values": {"refractive_index_at_long_wavelengths": 3.14, "electronic_permittivity": 9.87, "refractive_index_at_589_nm": 3.69, "refractive_index_at_589_nm_by_polarisation": {"along b": 3.37, "along a": 3.55, "perpendicular to the ab plane": 4.13}, "birefringence_at_long_wavelengths": 0.181, "birefringence_at_589_nm": 0.759, "abbe_number": null, "onset_of_direct_absorption_at_1_per_μm_eV": 1.15, "onset_above_band_gap_eV": 0.27, "onset_of_direct_absorption_at_10_per_μm_eV": 1.87, "direct_absorption_at_589_nm_per_μm": 14, "efficiency_of_an_ideal_solar_cell_0.5_μm_thick_by_direct_absorption_percent": 22.9}, "structure": {"cell": {"a": 20.822, "b": 4.094, "c": 6.855, "beta": 93.17}, "sites": [["In", "4i", 0.1149, 0, 0.4701], ["In", "4i", 0.3468, 0, 0.9632], ["Te", "4i", 0.2291, 0, 0.2601], ["Se", "4i", 0.0944, 0, 0.8339], ["Se", "4i", 0.4425, 0, 0.7037]], "relaxed_in": "r²SCAN+rVV10", "starting_structure": "a calculated one from the Alexandria database"}, "ground_state": {"method": "r²SCAN+rVV10", "program": "dft", "energy_above_hull_meV_per_atom": 43, "magnetic_order": "none"}, "notes_on_the_results": {"notes": ["Every transition is moved up by 0.28 eV, which makes the least direct gap 0.92 eV, as in HSE06. The band gap in HSE06 is 0.88 eV, and without phonons nothing is absorbed between the two.", "The transition across r²SCAN+rVV10's least direct gap, at Γ, is weak: its Kane energy 2|p|²/m is 0.18 eV, as a mean over polarisations. The first transition at that point whose mean Kane energy is 1 eV or more lies 0.56 eV higher.", "Some polarisation reaches 1 per μm at 1.11 eV, and at 1.62 eV all of them do, a spread of 0.52 eV. The first polarisation lies along b and the last at 30° from c, 90° apart.", "Up to 8 eV, the mean ε₂, smoothed, has a peak of 12 at 3.6 eV.", "Light of 589 nm lies above the direct gap, so the index there is the real part of a complex one, which we haven't tested and which can change fast with the wavelength. The mean index doesn't rise from 656 nm to 486, where it is 3.70 and 3.42, so it has no Abbe number.", "Sunlight (AM1.5G) offers 52.1 mA/cm² above the band gap of 0.88 eV, of which a film 500 nm thick on a mirror, with no reflection at its front, absorbs 42.3. With only the radiative loss of a perfect absorber with that gap, a film's efficiency would be 22.9%.", "The onsets share the error of HSE06's gap. In our tests on 27 semiconductors to which it gave under 1 eV, HSE06 missed the measured gap by 0.2 eV on average.", "The remaining notes are on the crystal's structure and ground state.", "Another structure of this formula, one built by analogy with a form of Ga₂TeSe₂, in space group I4_1md, lies 34 meV per atom below the crystal."]}, "run_times": {"this_property": ["HSE06 single point with band energies (10 atoms, 64 k-points, bands at 7 k-points): 55 s on 16 vCPUs (AMD EPYC).", "r²SCAN+rVV10 single point with independent-particle optics, 2 runs (10 atoms, 135 k-points): 15 s (1 k-point for the optics, 17 empty bands) and 4.7 min (52 empty bands) on 16 vCPUs (AMD EPYC).", "Together these used 94 vCPU-minutes."]}}